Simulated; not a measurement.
{"formula": "La3Rh2Si4", "space_group": "C2/m", "property": "electric field gradients and quadrupole couplings", "method": {"name": "r²SCAN", "program": "dft", "known_error": "In our tests on 74 crystals, 83 quadrupole couplings of various elements lay typically 10% from the measured ones, and within 25% four times in five, though small ones can be far off."}, "notes": ["The gradients are for atoms at rest. Vzz is the tensor's principal value of largest size. A coupling is the size of eQVzz/h, for the isotope's tabulated quadrupole moment Q (Stone, IAEA, INDC(NDS)-0833, 2021). A site's number counts its element's sites in the structure's order."], "caution": "Some of these results are doubtful; see the notes after them.", "values": {"sites": {"La1": {"Vzz_1e21_V_per_m2": -8.68, "asymmetry": 0.21, "Vzz_axis": "at 40° to its shortest bond (to Rh)", "isotope": "139La", "quadrupole_coupling_size_MHz": 43.2, "highest_NQR_line_MHz": 9.22}, "La2": {"Vzz_1e21_V_per_m2": -7.41, "asymmetry": 0.35, "Vzz_axis": "at 55° to its shortest bond (to Si)", "isotope": "139La", "quadrupole_coupling_size_MHz": 36.9, "highest_NQR_line_MHz": 7.81}, "Rh": {"Vzz_1e21_V_per_m2": 9.91, "asymmetry": 0.91}, "Si1": {"Vzz_1e21_V_per_m2": -2.1, "asymmetry": 0.27}, "Si2": {"Vzz_1e21_V_per_m2": 2.8, "asymmetry": 0.37}}}, "structure": {"cell": {"a": 11.628, "b": 4.049, "c": 8.479, "beta": 99.09}, "sites": [["La", "2a", 0, 0, 0], ["La", "4i", 0.3322, 0, 0.3379], ["Rh", "4i", 0.3944, 0, 0.7258], ["Si", "4i", 0.0495, 0, 0.3843], ["Si", "4i", 0.2747, 0, 0.9326]], "relaxed_in": "r²SCAN", "starting_structure": "a calculated one from the Alexandria database"}, "ground_state": {"method": "r²SCAN", "program": "dft", "energy_above_hull_meV_per_atom": 53, "magnetic_order": "none"}, "notes_on_the_results": {"notes": ["At Rh, Si1 and Si2, a coarser mesh of k-points may change the gradient by up to a quarter, or by 0.04 × 10²¹ V/m² where it is small.", "Where the asymmetry is near 1, Vzz's sign and axis say little."]}, "run_times": {"this_property": ["r²SCAN single point with electric field gradients, 2 runs (9 atoms): 21 s (1,024 k-points) and 30 s (2,160 k-points) on 16 vCPUs (AMD EPYC)."]}}